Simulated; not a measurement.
{"material": "amorphous SiO₂/largely crystalline HfO₂ with an oxide layer of 50% Be and 50% P, at 3.6×10¹⁴ cations/cm²", "family": "thinner and thicker dipole layers between amorphous silica and largely crystalline hafnia", "design": {"dopant": "P", "codopant": "Be", "share": 50, "cations": 4}, "added_cations_1e14_per_cm2": {"Be": 1.81, "P": 1.81}, "method": "Learned potentials made this structure. NEP89 quenched the two films, and PET-MAD relaxed them, and then, with every mass set to 25 u, melted the middle of the stack at 5000 K, held it at 3200 K for 4.5 ps, cooled it to 1400 K in 9 ps and then to 100 K, and relaxed it. r²SCAN at 500 eV (PAW, Γ point, dipole correction) then relaxed it for up to 12 steps, towards 0.12 eV/Å. Atoms tagged 0 stayed where the potentials put them, and those tagged 2 moved as one body. The undoped stacks' and crystalline oxides' values were calculated beforehand in the DFT code, with the same PAW files. A threshold shift is the vacuum step of a blank, which is the same stack with a layer of HfO₂, less this stack's. In trials with P alone, at eight cations a cell, no chain of bonds joined the silica to the hafnia in 3 of 16 cells. The shift of such a cell is that of two separate faces with the oxide between them, and not of a bonded gate stack. The blank's layer has as many cations as this one. What HSE06 adds to the blank is taken from a blank with eight. No cell was tested for whether bonds still join the silica to the hafnia.", "check_against_measurements": "At this dose the method failed its check. With La, Al and Y, mean shifts from the blank were 0.165 V off, where predicting no shift gives 0.166, though the three came out in the measured order. From the stack with no layer, which wasn't the check's zero, they were 0.05 V off. The measured values were interpolated or scaled from other doses, and the other elements and quantities are unchecked at this one. No measured shift was compared for Be. No measured shift was compared for P.", "limits": "There is no silicon channel, gate metal or fixed charge, and the layer was put at the interface by hand. The potentials have no explicit long-range electrostatics. PET-MAD's energies favour large dipoles more than r²SCAN's do, so it probably exaggerates differences between layers. The slab's free faces can set its gap. The melt's height is fixed by an assumed volume for each oxide, which the added thickness mostly repeats.", "note": "This is one small glass. Its step scatters from glass to glass by 0.6 to 1.2 V, depending on the layer, so only the mean of many is a prediction. A state's shares are as the DFT code divides it among the atoms, and another division would give other shares.", "zero_of_the_shifts": "The blank only adds HfO₂ to HfO₂, which should shift nothing, yet its vacuum step lies 0.21 ± 0.05 V from that of the stack with no layer, for an unknown cause. So the zero of these shifts is unsure by about that much, and those from the blank were mostly more negative than the measured ones. This layer's mean shift is negative from the blank and positive from the stack with no layer, so the calculation doesn't show which way it moves a threshold.", "threshold_shift_of_all_cells_V": {"mean": -0.17, "standard_error": 0.089, "cells": 127, "mean_from_the_stack_with_no_layer": 0.041}, "r2SCAN": {"vacuum_step_hafnia_less_silica_eV": -2.256, "slab_gap_eV": 3.443, "highest_filled_state_shares": {"Si": 0.02, "O": 0.95, "Hf": 0.02, "Be": 0.0, "P": 0.0}, "lowest_empty_state_shares": {"Si": 0.0, "O": 0.38, "Hf": 0.62, "Be": 0.0, "P": 0.0}, "threshold_shift_V": 0.393, "largest_force_left_eV_per_angstrom": 0.117, "dopants": {"Be": {"effective_coordination_number": 3.09, "oxygen_bond_angstrom": 1.566, "share_of_its_oxygens_on_Si": 0.43, "share_of_its_oxygens_on_Hf": 0.57}, "P": {"effective_coordination_number": 3.94, "oxygen_bond_angstrom": 1.527, "share_of_its_oxygens_on_Si": 0.12, "share_of_its_oxygens_on_Hf": 0.75}}, "Si_O_Si_bridges": 43, "oxygens_on_one_Si": 10, "O_O_bonds": 0}, "structure_from_the_learned_potentials": {"cell_angstrom": [10.5, 10.5, 28.0], "elements": "Si O Si O O O O O O Si O O O O Si Si O Si O Si O O O O Si O Si Si O O Si O O Si Si Si O O O Si O Si O O O Si Si Si Si O O O O O O O O O O O Si Si O O Si O O Si O O O O Hf O O O O O O O O O O O Hf Hf Hf O Hf O O O O O Hf Hf O O Hf O Hf O O O Hf O O O O Hf Hf O O Hf O O O O Hf Hf O O Hf Hf O O Hf O O Hf O O O Hf Hf O O O Hf O Hf O Hf O Be O O P O O O P O O Be", "tags": "11101010110010101110000110000110000010011010110111100110111000100001110011112122211211121222111221212222121122212221211121121112211112211221222211111111111", "positions_angstrom": [[3.164, 9.762, 11.639], [10.47, 0.746, 10.556], [0.285, 7.798, 13.143], [9.895, 1.526, 6.364], [6.109, 3.4, 12.827], [2.95, 8.216, 5.642], [3.799, 8.733, 12.656], [3.954, 6.67, 9.067], [10.036, 0.857, 13.275], [0.16, 0.042, 12.069], [7.539, 0.433, 5.596], [5.524, 9.154, 5.567], [1.197, 7.08, 11.977], [8.316, 4.594, 8.008], [6.85, 8.96, 11.048], [4.426, 3.384, 8.89], [1.964, 2.369, 10.582], [7.211, 4.496, 9.188], [10.061, 9.047, 12.405], [0.412, 2.685, 6.907], [1.203, 8.597, 7.554], [1.874, 0.763, 8.532], [1.94, 2.366, 6.491], [7.163, 5.95, 9.904], [8.145, 6.269, 11.135], [10.326, 4.081, 6.342], [7.068, 9.426, 6.038], [8.041, 10.284, 8.637], [0.317, 2.795, 8.536], [5.592, 8.454, 10.204], [2.512, 3.137, 14.328], [9.375, 7.399, 7.588], [2.1, 6.208, 7.137], [9.219, 7.242, 5.97], [4.06, 9.236, 6.297], [2.875, 1.327, 7.342], [2.115, 4.714, 14.37], [3.12, 4.274, 8.562], [8.546, 5.795, 5.645], [7.512, 3.648, 12.088], [6.454, 9.46, 12.572], [1.636, 7.568, 6.364], [7.88, 7.804, 11.446], [5.764, 4.244, 8.537], [7.522, 3.503, 10.455], [3.375, 2.207, 11.371], [8.265, 1.59, 6.473], [4.229, 8.258, 9.327], [0.511, 6.723, 10.582], [4.462, 3.027, 10.47], [7.601, 10.108, 10.185], [0.289, 7.352, 5.437], [3.415, 0.221, 6.298], [9.653, 5.877, 10.771], [3.077, 9.0, 10.185], [9.588, 9.929, 8.301], [8.743, 2.932, 12.761], [3.969, 0.679, 11.431], [7.652, 9.612, 14.842], [7.849, 1.303, 8.052], [10.303, 8.498, 8.351], [2.657, 5.803, 8.611], [1.472, 5.861, 9.669], [7.112, 9.356, 7.67], [8.732, 4.411, 6.464], [4.313, 8.902, 7.848], [8.168, 8.371, 5.436], [0.949, 1.648, 9.57], [1.747, 10.284, 12.18], [0.065, 8.1, 9.863], [4.19, 2.051, 7.988], [7.878, 3.098, 5.971], [5.749, 2.824, 14.671], [7.475, 5.929, 15.043], [9.634, 4.504, 14.849], [5.7, 6.835, 16.473], [0.799, 4.394, 22.563], [6.797, 3.68, 17.847], [4.301, 4.395, 22.563], [0.8, 9.644, 22.564], [9.552, 1.985, 20.554], [4.354, 0.663, 18.741], [1.207, 7.808, 14.465], [7.801, 9.642, 22.563], [7.971, 10.163, 16.797], [8.341, 4.557, 16.624], [5.939, 7.246, 18.42], [4.302, 9.643, 22.563], [2.553, 6.814, 18.346], [6.051, 9.96, 20.744], [6.049, 1.987, 20.554], [9.552, 9.96, 20.743], [9.734, 6.198, 16.711], [6.052, 1.024, 16.633], [0.811, 5.948, 15.193], [2.55, 8.493, 22.134], [4.297, 7.203, 22.501], [0.808, 5.96, 18.992], [9.552, 3.243, 22.136], [3.088, 2.816, 12.816], [4.301, 5.828, 21.033], [7.803, 4.394, 22.564], [7.803, 7.201, 22.504], [4.302, 1.953, 22.51], [9.787, 7.242, 18.374], [2.55, 4.712, 20.745], [3.917, 8.518, 18.152], [1.18, 8.419, 18.357], [9.552, 4.707, 20.741], [6.051, 3.243, 22.137], [9.552, 8.492, 22.135], [7.816, 0.965, 18.744], [0.801, 7.201, 22.508], [4.302, 0.581, 21.038], [2.545, 7.239, 20.55], [4.382, 6.004, 18.912], [0.802, 1.952, 22.509], [2.824, 10.386, 16.594], [9.64, 2.367, 14.472], [4.72, 9.976, 16.814], [2.553, 1.99, 20.555], [6.409, 9.106, 17.698], [9.702, 1.828, 18.332], [2.551, 3.245, 22.138], [0.822, 0.788, 18.883], [9.349, 1.127, 16.465], [2.31, 10.023, 18.398], [6.052, 4.71, 20.745], [6.052, 7.236, 20.552], [6.076, 2.011, 18.42], [9.15, 8.97, 17.659], [1.111, 2.429, 14.746], [9.704, 6.692, 13.644], [7.802, 0.578, 21.036], [0.8, 5.83, 21.034], [6.272, 0.99, 13.893], [7.788, 6.379, 18.701], [7.801, 1.951, 22.506], [0.802, 0.58, 21.037], [5.33, 4.729, 15.273], [7.803, 5.827, 21.034], [9.554, 7.236, 20.552], [6.051, 8.493, 22.133], [2.552, 9.964, 20.746], [8.686, 5.586, 13.924], [7.808, 5.303, 12.435], [5.192, 9.389, 14.764], [5.926, 6.104, 15.142], [5.336, 6.891, 13.992], [7.683, 3.028, 15.408], [3.813, 2.605, 15.189], [6.439, 10.018, 14.002], [9.719, 3.615, 17.699], [2.175, 6.232, 16.595], [4.545, 8.183, 13.765]]}, "structure_after_r2SCAN": {"cell_angstrom": [10.5, 10.5, 28.0], "elements": "Si O Si O O O O O O Si O O O O Si Si O Si O Si O O O O Si O Si Si O O Si O O Si Si Si O O O Si O Si O O O Si Si Si Si O O O O O O O O O O O Si Si O O Si O O Si O O O O Hf O O O O O O O O O O O Hf Hf Hf O Hf O O O O O Hf Hf O O Hf O Hf O O O Hf O O O O Hf Hf O O Hf O O O O Hf Hf O O Hf Hf O O Hf O O Hf O O O Hf Hf O O O Hf O Hf O Hf O Be O O P O O O P O O Be", "tags": "11101010110010101110000110000110000010011010110111100110111000100001110011112122211211121222111221212222121122212221211121121112211112211221222211111111111", "positions_angstrom": [[3.165, 9.815, 11.596], [10.448, 0.835, 10.542], [0.303, 7.989, 13.081], [9.895, 1.526, 6.364], [6.132, 3.569, 12.8], [2.95, 8.216, 5.642], [3.797, 8.827, 12.646], [3.954, 6.67, 9.067], [10.156, 1.023, 13.289], [0.176, 0.177, 12.05], [7.539, 0.433, 5.596], [5.524, 9.154, 5.567], [1.209, 7.213, 11.952], [8.316, 4.594, 8.008], [6.845, 9.008, 11.026], [4.426, 3.384, 8.89], [1.983, 2.395, 10.58], [7.207, 4.532, 9.173], [10.018, 9.212, 12.373], [0.412, 2.685, 6.907], [1.203, 8.597, 7.554], [1.874, 0.763, 8.532], [1.94, 2.366, 6.491], [7.174, 6.003, 9.863], [8.159, 6.338, 11.084], [10.326, 4.081, 6.342], [7.068, 9.426, 6.038], [8.041, 10.284, 8.637], [0.317, 2.795, 8.536], [5.584, 8.474, 10.209], [2.601, 3.329, 14.302], [9.375, 7.399, 7.588], [2.1, 6.208, 7.137], [9.219, 7.242, 5.97], [4.06, 9.236, 6.297], [2.875, 1.327, 7.342], [2.21, 4.911, 14.28], [3.12, 4.274, 8.562], [8.546, 5.795, 5.645], [7.548, 3.755, 12.072], [6.48, 9.584, 12.534], [1.636, 7.568, 6.364], [7.882, 7.863, 11.426], [5.764, 4.244, 8.537], [7.54, 3.571, 10.451], [3.394, 2.249, 11.365], [8.265, 1.59, 6.473], [4.227, 8.259, 9.32], [0.531, 6.769, 10.578], [4.482, 3.061, 10.471], [7.593, 10.154, 10.177], [0.289, 7.352, 5.437], [3.415, 0.221, 6.298], [9.671, 5.926, 10.761], [3.074, 9.017, 10.167], [9.588, 9.929, 8.301], [8.785, 3.048, 12.739], [3.982, 0.722, 11.399], [7.71, 9.89, 14.766], [7.849, 1.303, 8.052], [10.303, 8.498, 8.351], [2.657, 5.803, 8.611], [1.491, 5.884, 9.69], [7.112, 9.356, 7.67], [8.732, 4.411, 6.464], [4.313, 8.902, 7.848], [8.168, 8.371, 5.436], [0.966, 1.679, 9.56], [1.747, 10.34, 12.122], [0.062, 8.134, 9.865], [4.19, 2.051, 7.988], [7.878, 3.098, 5.971], [5.84, 3.035, 14.657], [7.58, 6.176, 14.961], [9.729, 4.713, 14.78], [5.822, 7.112, 16.374], [0.931, 4.848, 22.431], [6.875, 4.048, 17.724], [4.433, 4.849, 22.431], [0.932, 10.098, 22.432], [9.684, 2.439, 20.422], [4.478, 1.066, 18.627], [1.236, 8.041, 14.394], [7.933, 10.096, 22.431], [8.06, 10.504, 16.689], [8.44, 4.854, 16.518], [6.066, 7.63, 18.284], [4.434, 10.097, 22.431], [2.671, 7.184, 18.183], [6.184, 10.414, 20.612], [6.181, 2.441, 20.422], [9.684, 10.414, 20.611], [9.838, 6.5, 16.597], [6.152, 1.397, 16.498], [0.902, 6.168, 15.084], [2.682, 8.947, 22.002], [4.43, 7.657, 22.369], [0.939, 6.354, 18.87], [9.684, 3.697, 22.004], [3.128, 2.873, 12.81], [4.433, 6.282, 20.901], [7.935, 4.848, 22.432], [7.935, 7.656, 22.372], [4.434, 2.407, 22.378], [9.902, 7.588, 18.225], [2.683, 5.166, 20.613], [4.005, 8.908, 17.998], [1.269, 8.782, 18.186], [9.684, 5.161, 20.609], [6.183, 3.697, 22.005], [9.684, 8.946, 22.003], [7.92, 1.338, 18.622], [0.933, 7.655, 22.376], [4.434, 1.035, 20.906], [2.677, 7.693, 20.418], [4.5, 6.427, 18.8], [0.934, 2.406, 22.377], [2.894, 10.782, 16.488], [9.751, 2.562, 14.44], [4.782, 10.37, 16.678], [2.685, 2.444, 20.424], [6.476, 9.488, 17.56], [9.81, 2.18, 18.217], [2.683, 3.699, 22.006], [0.943, 1.179, 18.767], [9.456, 1.448, 16.365], [2.395, 10.379, 18.281], [6.184, 5.165, 20.614], [6.184, 7.69, 20.42], [6.17, 2.382, 18.302], [9.225, 9.322, 17.563], [1.206, 2.644, 14.776], [9.755, 6.868, 13.589], [7.934, 1.032, 20.904], [0.933, 6.284, 20.902], [6.289, 1.199, 13.772], [7.905, 6.766, 18.611], [7.933, 2.406, 22.374], [0.935, 1.034, 20.905], [5.434, 4.975, 15.204], [7.935, 6.281, 20.902], [9.686, 7.69, 20.42], [6.183, 8.947, 22.002], [2.684, 10.418, 20.614], [8.759, 5.755, 13.844], [7.853, 5.406, 12.413], [5.244, 9.621, 14.705], [6.034, 6.345, 15.056], [5.464, 7.117, 13.894], [7.774, 3.286, 15.348], [3.906, 2.856, 15.194], [6.483, 10.235, 13.916], [9.824, 3.961, 17.628], [2.282, 6.532, 16.47], [4.639, 8.387, 13.723]]}, "run_times": ["melt and quench of 2 cells with the learned potential PET-MAD, 64 runs (155 atoms): 3,953 to 5,178 s each on 4 vCPUs (AMD EPYC).", "r²SCAN relaxation, 128 runs (155 atoms): 99 to 904 s each on 16 vCPUs (AMD EPYC, Intel Xeon).", "HSE06 single point, 3 runs (155 atoms): 358 to 512 s each on 16 vCPUs (AMD EPYC)."]}